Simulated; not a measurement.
{"formula": "SrZn5", "space_group": "Pnma", "property": "surface energy and work function", "of": {"face": "(1 0 0)", "terminations": ["half a plane of Zn, with Zn at 0.52 Å beneath it as cut", "half a plane of Zn, with Sr at 0.89 Å beneath it as cut"]}, "method": {"name": "r²SCAN on a slab", "program": "dft", "known_error": "In our r²SCAN tests, work functions were 0.2 eV too low on average and up to 0.7 (37 faces of 16 crystals), and five elements' mean surface energies within 21% of measurement; compounds' are untested."}, "notes": ["The surface stress is rough: in our test on one face of a metal, it went from 0.8 to 1.9 N/m with the mesh and the thickness.", "The cut leaves half of one plane on each side, and a face that ends in a whole plane can have very different values.", "The cut breaks 28.8 Sr–Zn (3.28 to 3.91 Å), 15.9 Zn–Zn (2.53 to 2.93 Å) and 5.8 Sr–Sr (3.95 Å) bonds per nm², for the two new faces together.", "The slab's two sides differ, so its energy and stress are their means, and any pair of numbers is in the order of the terminations.", "The slab is bare and stoichiometric. A learned potential (PET-OMat) chose its cut and starting positions, from which r²SCAN relaxed it, with its middle held. A reconstruction may have been missed, and no other thickness was tried."], "values": {"mean_surface_energy_J_per_m2": 0.93, "work_function_eV": [3.56, 3.06], "mean_tensile_surface_stress_averaged_over_directions_N_per_m": 0.6, "outer_atoms_move_out_from_slab_middle_A": [{"Zn": -0.18}, {"Zn": -0.09}]}, "structure": {"cell": {"a": 12.963, "b": 5.213, "c": 6.65}, "sites": [["Sr", "4c", 0.089, 0.25, 0.1407], ["Zn", "4c", 0.2877, 0.25, 0.8323], ["Zn", "4c", 0.2923, 0.25, 0.4495], ["Zn", "4c", 0.48, 0.25, 0.9071], ["Zn", "8d", 0.1446, -0.0002, 0.648]], "relaxed_in": "r²SCAN", "starting_structure": "a measured one from the Crystallography Open Database", "slab": {"atoms": 48, "thickness_A": 13.0, "surface_cell": {"a": 6.65, "b": 10.43, "gamma": 90.0}}}, "ground_state": {"method": "r²SCAN", "program": "dft", "energy_above_hull_meV_per_atom": 0, "magnetic_order": "none"}, "notes_on_the_results": {"notes": ["Another cut of this face gives 0.89 J/m², as the mean of its two sides."]}, "run_times": {"this_property": ["The learned potential PET-OMat, first guess at the structure, which DFT may not use (24 atoms): 10 s on 4 vCPUs (AMD EPYC).", "The learned potential PET-OMat, screening and relaxations of candidate slabs, 3 runs (at most 112 atoms): from 54 s (1 face) to 4.3 min (12 faces) on 16 vCPUs (AMD EPYC), summing to 6.9 min.", "r²SCAN relaxation in a fixed cell (48 atoms, 21 k-points, cell with vacuum, 5 steps): 5 s on one H100 GPU.", "r²SCAN relaxation in a fixed cell, 4 runs (cell with vacuum): from 74 s (48 atoms, 21 k-points, 4 steps) to 4.4 min (48 atoms, 24 k-points, 5 steps) on 16 vCPUs (Intel Xeon), summing to 8.7 min.", "r²SCAN single point, 9 runs: from 61 s (24 atoms, 495 k-points) to 2.9 min (48 atoms, 55 k-points, cell with vacuum) on 16 vCPUs (Intel Xeon), summing to 16 min.", "Together these used 8.5 vCPU-hours and 5 s of an H100.", "These runs were for 5 cuts of its faces together."]}}